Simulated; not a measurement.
{"title": "HF breaking the Si–O back bond of (*O)₂SiF₂, with H₂O as the proton's relay, on amorphous SiO₂ with 4.1 OH per nm², at site 2", "sort": "cleavage of a back bond", "process": "chemical etching, by neutral molecules or atoms in a vacuum, with no ions, light or solvent", "equation": "(*O)₂SiF₂ + HF(g) + H₂O(g) → (*O)SiF₃ + *OH + H₂O(g)", "notation": "A star marks an atom that is bound to the rest of the solid, a dot a dangling bond, and (g) one molecule or atom in the gas.", "surface": "amorphous SiO₂ with 4.1 OH per nm². On the reacting Si atom, F and F took the place of OH and OH. The values are those of this slab's site 2 alone, and a glass's other sites can differ widely, even with the same formula.", "molecules": ["HF, hydrogen fluoride", "H₂O, water"], "series": [{"series": "A molecule breaks one of a surface atom's bonds (the etchant: HF; the surface: amorphous SiO₂ with 4.1 OH per nm²; the site: 2; the bond: to *O (a back bond); the atom's end groups: F₂; the atom's bonds to the solid: 2)", "what_changes": "the proton's relay", "here": "H₂O"}, {"series": "A molecule breaks one of a surface atom's bonds (the etchant: HF; the proton's relay: H₂O; the surface: amorphous SiO₂ with 4.1 OH per nm²; the site: 2; the bond: to *O (a back bond); the atom's bonds to the solid: 2)", "what_changes": "the atom's end groups", "here": "F₂"}, {"series": "A molecule breaks one of a surface atom's bonds (the etchant: HF; the proton's relay: H₂O; the atom's end groups: F₂; the atom's bonds to the solid: 2; the kind of bond: one to the solid)", "what_changes": "the surface and its site", "here": "amorphous SiO₂ with 4.1 OH per nm²; site 2; (*O)₂SiF₂; bond to *O (a back bond)"}, {"series": "A molecule breaks one of a surface atom's bonds (the etchant: HF; the proton's relay: H₂O; the surface: amorphous SiO₂ with 4.1 OH per nm²; the site: 2; the atom's end groups at first: F₂; the kind of bond: one to the solid; the earlier steps' gas: HF)", "what_changes": "the number of earlier steps on that atom", "here": "0, (*O)₂SiF₂, bond to *O (a back bond)"}], "method": {"slab": "The slab was cut from a glass that the learned potential PET-MAD-S 1.6 quenched from the melt, and that r²SCAN+rVV10 relaxed to zero stress. Its lower part is held, and the cut bonds there are capped with H or OH. That potential chose which silanols to condense, and annealed the top, and r²SCAN+rVV10 then chose among several forms. For this record DFT relaxed all but the 34 held atoms of the slab's 99 (Si₂₉H₁₀O₅₈F₂), in a periodic cell of 12.05 by 12.04 Å at 91° (1.45 nm²) that is 25 Å high.", "dft": "Plane-wave PAW DFT, with a cutoff of 570 eV (around which the plane waves fade out), the Γ point alone, Gaussian smearing of 0.01 eV and a dipole correction. Each gas is one molecule in a box, at the same cutoff. Structures were converged on r²SCAN+rVV10's own forces, to 0.03 eV/Å unless a doubt says otherwise, by our optimiser, in which a learned potential only chooses the next point. Each energy is then a single point with a search for lower electronic states, magnetic ones included. The values in HSE06-D3(BJ), rev-vdW-DF2, RPBE and ωB97M-V are such single points on r²SCAN+rVV10's structures, and not those methods' own minima or saddles. RPBE has no dispersion term, so can put a state that dispersion binds, as it does a large adsorbed molecule, far too high.", "search": "Paths were searched with the potential PET-MAD (PET-MAD-S 1.6, learned from r²SCAN without spin), with D3(BJ) added. From 2 choices of reacting atoms it relaxed 179 poses with the bonds half made, tried to climb from 29 of them to saddles, and drove the bonds from 16 other starts, and found 17 paths, repeats included. 9 of the lowest paths were then tried in DFT. The record gives one that runs downhill from the gas if there is one, and otherwise the lowest, preferring those without side reactions. Each saddle has a negative curvature in DFT, and was followed down on both sides. A lower path, or another reaction altogether, may exist. Any barrier between the gas and the path's start wasn't searched for in DFT. Beside those counts, a second search from 36 new starts, with another learned potential, offered DFT two further paths. The lowest product was also sought by a second search, from new starts. Adsorbed forms were then sought again, by 236 relaxations on PET-MAD, this time also keeping those in which a proton passes to a base. DFT relaxed none of the new forms.", "clusters": "A value “on a cluster” is the slab's in ωB97M-V, plus the named method's less ωB97M-V's on H7F3O3Si2, which is cut from each structure around the reacting atoms, with H on its 4 cut bonds. A gas is its own cluster. Those runs are the DFT code's, all-electron and scalar-relativistic, with the functionals in x2c-TZVPPall with added diffuse functions, and with no counterpoise correction. CCSD(T) is on restricted Hartree–Fock orbitals, with a frozen core and frozen natural orbitals, in x2c-TZVPPall, and MP2 adds the step to x2c-QZVPPall with diffuse functions, without extrapolating. Whatever the cluster leaves out, such as most of a molecule's binding by dispersion, stays the hybrid's. As a test of the cut, the change from r²SCAN+rVV10 to ωB97M-V in the barrier differs by 0.06 eV between cluster and slab, or 9% of that value. The lowest product has a cluster of its own, around its reacting atoms and any other changed bonds, which is cut from the surface before the step too. No test of that cut is given.", "zero_point_terms": "They are harmonic, from the vibrations of 11 atoms at and around the reacting bonds, with all the others held.", "warnings": "The optimiser's points go through the program's interface for dynamics, which can warn of a trajectory's energy whenever the search jumps to an unrelated structure. A real change of electronic state at a given structure shows against its single point, and is then listed as a doubt."}, "known_errors": ["Where 17 saddles from the same search were set against experiments, mostly for small molecules on silicon and metals, r²SCAN+rVV10's energy from the gas was off by 0.38 eV on average (70% of their mean size), and too low in 16. Against seven measured activation energies of eliminations from silanes, halodisilanes and germanes in the gas, r²SCAN+rVV10 with zero-point terms was off by 0.18 eV on average (8%), and missed our mark on the changes between like reactions (0.28 eV off, or about 100% of their mean size). On those molecules ωB97M-V (7%) and CCSD(T) (5%) met our marks. The highest step of one atom's removal didn't predict the measured activation energies of eight whole etches of Si and SiO₂, and missed our mark. Three of those, all by halogens or their atoms, had a stage for which no path to a stable product was found, and the other five were off by 0.8 eV on average (about 80%).", "In a random 44 steps with a whole barrier, a harder search from another seed moved that by a mean 0.04 eV (3%), and lowered no highest saddle by over 0.05 eV, but in two it found only a barrier 0.3 or 0.5 eV (5 or 48%) higher. Of eight with a partial or stray path, it lowered one by 1.05 eV (75% of those barriers' mean). Of 11 with no barrier, it gave a saddle in one. ", "Energies are electronic ones, extrapolated to no smearing, with no zero-point, thermal or entropy terms and no spin–orbit coupling. They hold for this slab and coverage, and the slab's size wasn't varied for this case.", "A lower adsorbed form may still lie nearby. "], "doubts": ["This is one patch of 1.5 nm² of one glass, whose sites differ from each other and from other patches'. It has strained small rings, and hollows about 5 Å deep."], "reacting_bonds": {"mechanism_searched": "The reacting Si atom gains F, and the O atom from which it parts gains H. The proton goes by way of H₂O, which takes it and gives up one of its own.", "site_and_mechanism": "by a relay", "bonds_to_form": ["Si72–F100", "O102–H101", "O70–H103"], "bonds_to_break": ["F100–H101", "O102–H103", "Si72–O70"]}, "outcome": "Two saddles were found on the path. The step's largest rise is from intermediate 2 to the products apart.", "values": [{"quantity": "barrier", "definition": "The energy of saddle 1 less that of the adsorbed complex. It's the path's largest rise from a minimum to a later saddle. The path itself starts 0.30 eV above the latter, and no barrier between those two was calculated.", "eV": {"r²SCAN+rVV10": 0.62, "CCSD(T) on a cluster": 0.81, "HSE06-D3(BJ)": 0.77, "rev-vdW-DF2": 0.74, "RPBE": 1.04, "ωB97M-V": 0.71}, "agreement": "The slab's 4 methods with dispersion span 0.15 eV, or 24% of r²SCAN+rVV10's value.", "zero_point_term_to_add_eV": {"r²SCAN+rVV10": 0.0}}, {"quantity": "saddle's energy from the gas", "definition": "The energy of saddle 1 less that of the reactants apart. It's negative where the saddle lies below the gas's level.", "eV": {"r²SCAN+rVV10": -0.67, "CCSD(T) on a cluster": -0.32, "HSE06-D3(BJ)": -0.44, "rev-vdW-DF2": -0.48, "RPBE": 0.39, "ωB97M-V": -0.45}, "agreement": "The slab's 4 methods with dispersion agree on the sign, and span 0.23 eV, or 34% of r²SCAN+rVV10's value. RPBE, without dispersion, has the opposite sign to r²SCAN+rVV10.", "zero_point_term_to_add_eV": {"r²SCAN+rVV10": 0.16}}, {"quantity": "reverse barrier", "definition": "The energy of saddle 1 less that of intermediate 2. It's the largest such rise on the way back from the path's end. Each method takes its own largest such value, among the sound states that it calculated, so in RPBE it's from the path's end to saddle 1.", "eV": {"r²SCAN+rVV10": 0.7, "CCSD(T) on a cluster": 0.66, "HSE06-D3(BJ)": 0.73, "rev-vdW-DF2": 0.7, "RPBE": 0.82, "ωB97M-V": 0.67}, "agreement": "The slab's 4 methods with dispersion span 0.06 eV, or 9% of r²SCAN+rVV10's value.", "zero_point_term_to_add_eV": {"r²SCAN+rVV10": -0.06}}, {"quantity": "largest rise", "definition": "Each method's own largest rise from one state to a later one, between the reactants and the products, among the states that it calculated. In r²SCAN+rVV10 it's from intermediate 2 to the products apart. In r²SCAN+rVV10 its surface after the step lies 0.16 eV above the lowest product found, so a better way to the gas may need up to that much less.", "eV": {"r²SCAN+rVV10": 0.99, "CCSD(T) on a cluster": 0.82, "HSE06-D3(BJ)": 0.9, "rev-vdW-DF2": 0.93, "RPBE": 1.04, "ωB97M-V": 0.83}, "agreement": "The slab's 4 methods with dispersion span 0.16 eV, or 16% of r²SCAN+rVV10's value.", "zero_point_term_to_add_eV": {"r²SCAN+rVV10": -0.14}}, {"quantity": "adsorption energy", "definition": "The energy of the adsorbed complex less that of the reactants apart. It's negative where the gas binds, before it reacts. Only places near the reacting sites were searched.", "eV": {"r²SCAN+rVV10": -1.29, "CCSD(T) on a cluster": -1.13, "HSE06-D3(BJ)": -1.21, "rev-vdW-DF2": -1.22, "RPBE": -0.65, "ωB97M-V": -1.16}, "agreement": "The slab's 4 methods with dispersion agree on the sign, and span 0.13 eV, or 10% of r²SCAN+rVV10's value. RPBE, without dispersion, has the same sign as r²SCAN+rVV10.", "zero_point_term_to_add_eV": {"r²SCAN+rVV10": 0.17}}, {"quantity": "reaction energy", "definition": "The energy of the products apart less that of the reactants apart. It's negative where the step releases energy. The surface after was relaxed from this path's end, and may not be in its lowest form.", "eV": {"r²SCAN+rVV10": -0.37, "CCSD(T) on a cluster": -0.31, "HSE06-D3(BJ)": -0.31, "rev-vdW-DF2": -0.3, "RPBE": -0.14, "ωB97M-V": -0.33}, "agreement": "The slab's 4 methods with dispersion agree on the sign, and span 0.07 eV, or 19% of r²SCAN+rVV10's value. RPBE, without dispersion, has the same sign as r²SCAN+rVV10.", "zero_point_term_to_add_eV": {"r²SCAN+rVV10": 0.08}}, {"quantity": "reaction energy to the lowest product found", "definition": "The same equation's energy, to the lowest product of a separate search over sites and conformers, which a learned potential proposed and DFT relaxed. No path to that product was calculated. This case's series take this value. Its route or site: by a relay. In it O60 is bonded to H103 and Si46; Si72 is bonded to F99, F98, F100 and O70; F100 is bonded to Si72; H103 is bonded to O60.", "eV": {"r²SCAN+rVV10": -0.53, "CCSD(T) on a cluster": -0.45, "HSE06-D3(BJ)": -0.48, "rev-vdW-DF2": -0.53, "RPBE": -0.57, "ωB97M-V": -0.48}, "agreement": "The slab's 4 methods with dispersion agree on the sign, and span 0.05 eV, or 9% of r²SCAN+rVV10's value. RPBE, without dispersion, has the same sign as r²SCAN+rVV10."}, {"quantity": "reaction energy before anything leaves", "definition": "The energy of the path's end less that of the reactants apart.", "eV": {"r²SCAN+rVV10": -1.13, "CCSD(T) on a cluster": -0.98, "HSE06-D3(BJ)": -1.01, "rev-vdW-DF2": -0.99, "RPBE": -0.43, "ωB97M-V": -1.02}, "agreement": "The slab's 4 methods with dispersion agree on the sign, and span 0.14 eV, or 12% of r²SCAN+rVV10's value. RPBE, without dispersion, has the same sign as r²SCAN+rVV10.", "zero_point_term_to_add_eV": {"r²SCAN+rVV10": 0.2}}, {"quantity": "desorption energy of what leaves", "definition": "The energy of the products apart less that of the path's end. It includes the surface's relaxation afterwards, and no barrier to it was searched for. In r²SCAN+rVV10 its surface after the step lies 0.16 eV above the lowest product found, so a better way to the gas may need up to that much less.", "eV": {"r²SCAN+rVV10": 0.76, "CCSD(T) on a cluster": 0.67, "HSE06-D3(BJ)": 0.7, "rev-vdW-DF2": 0.69, "RPBE": 0.3, "ωB97M-V": 0.68}, "agreement": "The slab's 4 methods with dispersion agree on the sign, and span 0.08 eV, or 11% of r²SCAN+rVV10's value. RPBE, without dispersion, has the same sign as r²SCAN+rVV10.", "zero_point_term_to_add_eV": {"r²SCAN+rVV10": -0.12}}], "rate_constants": {"about": "log₁₀ of rates in s⁻¹ over one saddle at one site, by harmonic transition-state theory. Each takes its method's energies, and r²SCAN+rVV10's quantum vibrations of the atoms that the zero-point terms cover, with those under 50 cm⁻¹ raised to that. The spread is that of the methods with dispersion. It isn't the whole error, since tunnelling, other paths, anharmonic motion and the other atoms' entropy are left out. None is given where a barrier is too low for the theory, or from a molecule that the method binds by under 3kT. They haven't been checked against measurements, and aren't rates of growth or etching.", "tables": [{"of": "From the adsorbed complex over saddle 1. The molecule can desorb instead, so this doesn't rank gases by how readily they react. The products lie above this saddle, so the whole step can be far slower.", "rates": [{"celsius": 25, "log10_per_second": {"r²SCAN+rVV10": 1.2, "CCSD(T) on a cluster": -1.9, "HSE06-D3(BJ)": -1.3, "rev-vdW-DF2": -0.8, "RPBE": -5.9, "ωB97M-V": -0.3}, "spread_in_decades": 3.1}, {"celsius": 250, "log10_per_second": {"r²SCAN+rVV10": 5.4, "CCSD(T) on a cluster": 3.7, "HSE06-D3(BJ)": 4.1, "rev-vdW-DF2": 4.3, "RPBE": 1.4, "ωB97M-V": 4.6}, "spread_in_decades": 1.7}, {"celsius": 600, "log10_per_second": {"r²SCAN+rVV10": 7.7, "CCSD(T) on a cluster": 6.6, "HSE06-D3(BJ)": 6.8, "rev-vdW-DF2": 7.0, "RPBE": 5.3, "ωB97M-V": 7.2}, "spread_in_decades": 1.1}]}, {"of": "Backwards from intermediate 2 over saddle 1. The molecule can desorb instead, so this doesn't rank gases by how readily they react.", "rates": [{"celsius": 25, "log10_per_second": {"r²SCAN+rVV10": 2.3, "CCSD(T) on a cluster": 2.9, "HSE06-D3(BJ)": 1.6, "rev-vdW-DF2": 2.2, "RPBE": null, "ωB97M-V": 2.7}, "spread_in_decades": 1.3}, {"celsius": 250, "log10_per_second": {"r²SCAN+rVV10": 7.2, "CCSD(T) on a cluster": 7.6, "HSE06-D3(BJ)": 6.8, "rev-vdW-DF2": 7.2, "RPBE": null, "ωB97M-V": 7.4}, "spread_in_decades": 0.8}, {"celsius": 600, "log10_per_second": {"r²SCAN+rVV10": 9.9, "CCSD(T) on a cluster": 10.1, "HSE06-D3(BJ)": 9.7, "rev-vdW-DF2": 9.8, "RPBE": null, "ωB97M-V": 10.0}, "spread_in_decades": 0.4}]}]}, "notes": ["The search met a form of the surface 0.02 eV below the one that it began from, and energies count from the lower. A state that doesn't share that form may be too high by about as much.", "Where two minima follow each other on the path, the saddle between them wasn't located. They can differ in conformation or in bonding."], "states": {"about": "All of these are r²SCAN+rVV10's, unless a key names another method. An atom's number is its place in the cell, and a bonded neighbour is any atom within about 1.3 times the sum of the covalent radii, which at a saddle can be a mere contact. Energies count from the surface before the step, with any arriving gas far away. An imaginary wavenumber is from DFT's curvature along a direction that the optimiser's model gave, so its size is a lower limit. Stiff vibrations are the harmonic ones above 1300 cm⁻¹, of the atoms around the reacting bonds alone. A slab's gap and edges are those of the whole thin slab at its k-points, surface states and underside included, so they aren't the material's own. Where a molecule has no bound empty level, its LUMO is a state of its box. The dipole is the whole cell's, and is positive where its positive end is on top.", "in_order": [{"state": "the surface before the step", "is": "a minimum", "lengths_Å": {"Si72–O70": 1.61}, "bonded_neighbours_Å": {"O70": "Si72 1.61, Si79 1.63", "Si72": "F99 1.58, F98 1.58, O60 1.59, O70 1.61"}, "bader_charges_e": {"O70": -1.67, "Si72": 3.38}, "gap_eV": {"r²SCAN+rVV10": 6.34, "HSE06-D3(BJ)": 7.45}, "band_edges_from_the_vacuum_eV": {"r²SCAN+rVV10": {"highest_filled": -8.31, "lowest_empty": -1.97}, "HSE06-D3(BJ)": {"highest_filled": -9.23, "lowest_empty": -1.78}}, "dipole_e_Å": -0.55, "angles_deg": {"Si72–O70–Si79": 125}}, {"state": "the first arriving gas", "is": "a molecule of HF", "lengths_Å": {"F100–H101": 0.92}, "stiff_vibrations_per_cm": [4095], "bonded_neighbours_Å": {"F100": "H101 0.92", "H101": "F100 0.92"}, "bader_charges_e": {"F100": -0.72, "H101": 0.72}, "homo_lumo_gap_eV": {"r²SCAN+rVV10": 9.73, "HSE06-D3(BJ)": 10.74}}, {"state": "the second arriving gas", "is": "a molecule of H₂O", "lengths_Å": {"O102–H103": 0.96}, "stiff_vibrations_per_cm": [1643, 3811, 3912], "bonded_neighbours_Å": {"O102": "H103 0.96, H104 0.96", "H103": "O102 0.96"}, "bader_charges_e": {"O102": -1.14, "H103": 0.57}, "homo_lumo_gap_eV": {"r²SCAN+rVV10": 7.22, "HSE06-D3(BJ)": 7.97}}, {"state": "the adsorbed complex", "is": "a minimum off the path, the lowest that was found with the gas whole, which may lie at another site", "energy_eV": -1.29, "lengths_Å": {"O102–H101": 1.46, "F100–H101": 0.99, "O102–H103": 0.97, "F100–H97": 1.8, "F100–H93": 1.86}, "stiff_vibrations_per_cm": [1634, 2691, 3722, 3797], "bonded_neighbours_Å": {"H93": "O92 0.97", "H97": "O96 0.97", "F100": "H101 0.99", "H101": "F100 0.99", "O102": "H104 0.97, H103 0.97", "H103": "O102 0.97"}, "bader_charges_e": {"H93": 0.65, "H97": 0.67, "F100": -0.79, "H101": 0.74, "O102": -1.18, "H103": 0.63, "sum over the atoms from the gas": 0.01}, "gap_eV": {"r²SCAN+rVV10": 6.13, "HSE06-D3(BJ)": 7.28}, "dipole_e_Å": -0.92}, {"state": "the path's start", "is": "a minimum", "energy_eV": -0.99, "lengths_Å": {"Si72–F100": 2.62, "O102–H101": 1.45, "O70–H103": 3.32, "F100–H101": 1.0, "O102–H103": 0.96, "Si72–O70": 1.61}}, {"state": "saddle 1", "is": "a saddle", "energy_eV": -0.67, "lengths_Å": {"Si72–F100": 1.78, "O102–H101": 1.07, "O70–H103": 1.59, "F100–H101": 1.34, "O102–H103": 1.01, "Si72–O70": 1.69}, "angles_deg": {"H101–F100–Si72": 120, "O70–Si72–F100": 86, "F100–H101–O102": 153, "H103–O102–H101": 95, "O102–H103–O70": 143, "Si72–O70–H103": 120}, "imaginary_wavenumber_per_cm": 303, "stiff_vibrations_per_cm": [1479, 1614, 2210, 2998, 3812], "bonded_neighbours_Å": {"O70": "Si79 1.63, Si72 1.69", "Si72": "F99 1.61, F98 1.66, F100 1.78, O60 1.63, O70 1.69", "F100": "Si72 1.78", "H101": "O102 1.07", "O102": "H104 0.96, H103 1.01, H101 1.07", "H103": "O102 1.01"}, "bader_charges_e": {"O70": -1.65, "Si72": 3.39, "F100": -0.83, "H101": 0.7, "O102": -1.2, "H103": 0.67}, "gap_eV": {"r²SCAN+rVV10": 6.3, "HSE06-D3(BJ)": 7.32}, "dipole_e_Å": -0.11}, {"state": "intermediate 1", "is": "a minimum", "energy_eV": -1.09, "lengths_Å": {"Si72–F100": 1.67, "O102–H101": 0.99, "O70–H103": 1.14, "F100–H101": 2.61, "O102–H103": 1.3, "Si72–O70": 1.76}}, {"state": "intermediate 2", "is": "a minimum", "energy_eV": -1.36, "lengths_Å": {"Si72–F100": 1.69, "O102–H101": 1.02, "O70–H103": 1.52, "F100–H101": 2.48, "O102–H103": 1.04, "Si72–O70": 1.7}, "stiff_vibrations_per_cm": [1699, 1728, 2492, 2834, 3224], "bonded_neighbours_Å": {"O70": "Si79 1.63, Si72 1.70", "Si72": "F99 1.62, F98 1.68, F100 1.69, O60 1.65, O70 1.70", "F100": "Si72 1.69", "H101": "O102 1.02", "O102": "H104 0.99, H101 1.02, H103 1.04", "H103": "O102 1.04"}, "bader_charges_e": {"O70": -1.64, "Si72": 3.39, "F100": -0.87, "H101": 0.68, "O102": -1.24, "H103": 0.68}, "gap_eV": {"r²SCAN+rVV10": 6.4, "HSE06-D3(BJ)": 7.53}, "dipole_e_Å": -0.59}, {"state": "saddle 2", "is": "a saddle", "energy_eV": -1.09, "lengths_Å": {"Si72–F100": 1.6, "O102–H101": 0.98, "O70–H103": 1.03, "F100–H101": 2.85, "O102–H103": 1.53, "Si72–O70": 2.16}, "angles_deg": {"H101–F100–Si72": 131, "O70–Si72–F100": 79, "F100–H101–O102": 86, "H103–O102–H101": 111, "O102–H103–O70": 176, "Si72–O70–H103": 111}, "imaginary_wavenumber_per_cm": 32, "stiff_vibrations_per_cm": [1424, 1653, 2610, 3566, 3826], "bonded_neighbours_Å": {"O70": "H103 1.03, Si79 1.64, Si72 2.16", "Si72": "F98 1.59, F100 1.60, F99 1.61, O60 1.61, O70 2.16", "F100": "Si72 1.60", "H101": "O102 0.98", "O102": "H104 0.96, H101 0.98", "H103": "O70 1.03"}, "bader_charges_e": {"O70": -1.53, "Si72": 3.38, "F100": -0.86, "H101": 0.64, "O102": -1.19, "H103": 0.67}, "gap_eV": {"r²SCAN+rVV10": 6.38, "HSE06-D3(BJ)": 7.5}, "dipole_e_Å": -0.52}, {"state": "the path's end", "is": "a minimum", "energy_eV": -1.13, "lengths_Å": {"Si72–F100": 1.58, "O102–H101": 0.97, "O70–H103": 1.0, "F100–H101": 3.16, "O102–H103": 1.63, "Si72–O70": 2.7}, "stiff_vibrations_per_cm": [1650, 3052, 3621, 3832], "bonded_neighbours_Å": {"O70": "H103 1.00, Si79 1.62", "Si72": "F98 1.57, F99 1.58, F100 1.58, O60 1.60", "F100": "Si72 1.58", "H101": "O102 0.97", "O102": "H104 0.96, H101 0.97", "H103": "O70 1.00"}, "bader_charges_e": {"O70": -1.51, "Si72": 3.38, "F100": -0.86, "H101": 0.63, "O102": -1.19, "H103": 0.66}, "gap_eV": {"r²SCAN+rVV10": 6.37, "HSE06-D3(BJ)": 7.51}, "dipole_e_Å": -0.47}, {"state": "the surface after the step", "is": "a minimum", "lengths_Å": {"Si72–F100": 1.58, "O70–H103": 0.96, "Si72–O70": 2.83}, "stiff_vibrations_per_cm": [3834], "bonded_neighbours_Å": {"O70": "H103 0.96, Si79 1.63", "Si72": "F98 1.57, F99 1.57, F100 1.58, O60 1.60", "F100": "Si72 1.58", "H103": "O70 0.96"}, "bader_charges_e": {"O70": -1.44, "Si72": 3.38, "F100": -0.86, "H103": 0.62}, "gap_eV": {"r²SCAN+rVV10": 6.37, "HSE06-D3(BJ)": 7.48}, "band_edges_from_the_vacuum_eV": {"r²SCAN+rVV10": {"highest_filled": -8.22, "lowest_empty": -1.85}, "HSE06-D3(BJ)": {"highest_filled": -9.13, "lowest_empty": -1.65}}, "dipole_e_Å": -0.42}, {"state": "the leaving gas", "is": "a molecule of H₂O", "lengths_Å": {"O102–H101": 0.96}, "stiff_vibrations_per_cm": [1642, 3810, 3912], "bonded_neighbours_Å": {"H101": "O102 0.96", "O102": "H101 0.96, H104 0.96"}, "bader_charges_e": {"H101": 0.57, "O102": -1.14}, "homo_lumo_gap_eV": {"r²SCAN+rVV10": 7.22, "HSE06-D3(BJ)": 7.97}}]}, "structures": {"about": "Positions in Å of the reacting groups and the atoms that hold them, with the vacuum along +z. The minima and saddles are r²SCAN+rVV10's. The slab is periodic in its plane, so two bonded atoms may be printed a cell apart.", "the path's start": "O60 8.04 5.93 13.04; O70 9.82 6.56 15.03; Si72 8.64 5.63 14.49; Si79 11.43 6.37 14.91; F98 9.30 4.18 14.45; F99 7.48 5.51 15.56; F100 7.75 8.05 14.94; H101 8.52 8.46 15.42; O102 9.46 9.40 15.99; H103 9.70 9.30 16.92; H104 8.95 10.23 15.91", "saddle 1": "O60 8.01 5.94 13.07; O70 9.88 6.76 15.12; Si72 8.48 5.97 14.63; Si79 11.44 6.34 14.94; F98 9.28 4.52 14.57; F99 7.48 5.43 15.78; F100 7.67 7.54 14.86; H101 8.33 8.56 15.43; O102 9.21 9.04 15.81; H103 9.79 8.21 15.76; H104 9.09 9.37 16.70", "saddle 2": "O60 7.94 6.01 13.12; O70 9.63 7.17 14.76; Si72 7.74 6.12 14.72; Si79 11.16 6.59 14.81; F98 8.60 5.12 15.62; F99 6.35 5.36 14.95; F100 7.29 7.53 15.32; H101 8.74 9.95 15.70; O102 9.46 9.38 16.03; H103 9.54 8.07 15.24; H104 10.27 9.89 15.92", "the path's end": "O60 7.82 5.98 13.11; O70 9.69 7.39 14.68; Si72 7.36 6.02 14.64; Si79 11.13 6.68 14.81; F98 8.32 5.26 15.61; F99 5.99 5.26 14.81; F100 7.06 7.46 15.22; H101 8.72 10.06 15.89; O102 9.43 9.50 16.25; H103 9.58 8.20 15.27; H104 10.22 10.04 16.23"}, "run_times": ["r²SCAN+rVV10 relaxation, with the learned potential PET-MAD choosing the steps, 15 runs (99 to 104 atoms): 36 to 216 s each on 16 vCPUs (AMD EPYC, Intel Xeon).", "r²SCAN+rVV10 single point, with a search for lower electronic states, 21 runs (99 to 104 atoms): 46 to 145 s each on 16 vCPUs (AMD EPYC, Intel Xeon).", "search for the lowest product with the learned potential PET-MAD and D3(BJ), 2 runs (101 to 104 atoms): 394 to 557 s each on 16 vCPUs (AMD EPYC, Intel Xeon).", "search for the step's paths with the learned potential PET-MAD and D3(BJ) (104 atoms): 7,256 s on 16 vCPUs (AMD EPYC).", "starts for a second search with the learned potential PET-MAD and D3(BJ) (104 atoms): 285 s on 8 vCPUs (Intel Xeon).", "searches for saddles and their ends with a learned potential, and not DFT (104 atoms): 168 s on one shared H100.", "single points on a second search's paths with the learned potential PET-MAD and D3(BJ) (104 atoms): 407 s on 4 vCPUs (AMD EPYC).", "r²SCAN+rVV10 relaxation of a molecule in the DFT code, with the learned potential PET-MAD choosing the steps, 3 runs (2 to 3 atoms): 11 to 19 s each on 8 vCPUs (AMD EPYC, Intel Xeon).", "r²SCAN+rVV10 single point of a molecule in the DFT code, with a search for lower electronic states, 3 runs (2 to 3 atoms): 12 to 21 s each on 8 vCPUs (AMD EPYC, Intel Xeon).", "r²SCAN+rVV10 search for saddles and their ends in the DFT code, with the learned potential PET-MAD choosing the steps (104 atoms): 1,273 s on 16 vCPUs (AMD EPYC).", "first guesses at the step's saddles with the learned potential PET-MAD and D3(BJ) (101 atoms): 273 s on 16 vCPUs (Intel Xeon).", "relaxations with a learned potential, and not DFT (101 atoms): 42 s on one shared H100.", "checks of the proposed structures with the learned potential PET-MAD and D3(BJ) (101 atoms): 25 s on 8 vCPUs (Intel Xeon).", "rev-vdW-DF2 single point, with a search for lower electronic states, 2 runs (99 to 101 atoms): 56 to 58 s each on 16 vCPUs (AMD EPYC).", "RPBE single point, with a search for lower electronic states, 2 runs (99 to 101 atoms): 26 to 39 s each on 16 vCPUs (AMD EPYC).", "HSE06-D3(BJ) single point, with a search for lower electronic states, 2 runs (99 to 101 atoms): 11 to 27 s each on one H200.", "ωB97M-V single point, with a search for lower electronic states, 2 runs (99 to 101 atoms): 21 to 26 s each on one H200.", "rev-vdW-DF2 single point of a molecule in the DFT code, with a search for lower electronic states, 3 runs (2 to 3 atoms): 9 to 16 s each on 8 vCPUs (AMD EPYC, Intel Xeon).", "RPBE single point of a molecule in the DFT code, with a search for lower electronic states, 3 runs (2 to 3 atoms): 6 to 10 s each on 8 vCPUs (AMD EPYC).", "HSE06-D3(BJ) single point of a molecule in the DFT code, with a search for lower electronic states, 3 runs (2 to 3 atoms): 12 to 21 s each on 8 vCPUs (AMD EPYC, Intel Xeon).", "ωB97M-V single point of a molecule in the DFT code, with a search for lower electronic states, 3 runs (2 to 3 atoms): 30 to 64 s each on 8 vCPUs (AMD EPYC, Intel Xeon).", "rev-vdW-DF2 single points on 6 structures in the DFT code, with a search for lower electronic states (104 atoms): 172 s on 16 vCPUs (AMD EPYC).", "RPBE single points on 6 structures in the DFT code, with a search for lower electronic states (104 atoms): 166 s on 16 vCPUs (Intel Xeon).", "HSE06-D3(BJ) single points on 6 structures in the DFT code, with a search for lower electronic states (104 atoms): 78 s on one H200.", "ωB97M-V single points on 6 structures in the DFT code, with a search for lower electronic states (104 atoms): 119 s on one H200.", "r²SCAN+rVV10 force constants by finite differences in the DFT code, 7 runs (99 to 104 atoms): 369 to 1,077 s each on 16 vCPUs (AMD EPYC, Intel Xeon).", "r²SCAN+rVV10 force constants by finite differences in the DFT code, 3 runs (2 to 3 atoms): 25 to 66 s each on 8 vCPUs (AMD EPYC, Intel Xeon).", "search for adsorbed complexes with the learned potential PET-MAD and D3(BJ), 2 runs (104 atoms): 865 to 1,283 s each on 16 vCPUs (AMD EPYC).", "single points of a molecule or a capped cluster in HSE06-D3(BJ), ωB97M-V, r²SCAN+rVV10, in a triple-zeta basis, in the DFT code, 12 runs (2 to 15 atoms): 3 to 15 s each on 8 vCPUs (AMD EPYC, AMD EPYC 9755, Intel Xeon).", "CCSD(T) of a molecule or a capped cluster in a triple-zeta basis, with MP2 in a quadruple-zeta one, in the DFT code, 9 runs (10 to 15 atoms): 18 to 55 s each on 16 vCPUs (AMD EPYC, AMD EPYC 9755).", "CCSD(T) of a molecule or a capped cluster in a triple-zeta basis, with MP2 in a quadruple-zeta one, in the DFT code, 3 runs (2 to 3 atoms): 4 to 5 s each on 8 vCPUs (AMD EPYC, Intel Xeon)."]}